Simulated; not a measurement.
{"formula": "CsAlCr2O8", "space_group": "C2/m", "property": "refractive index and optical absorption", "method": {"name": "r²SCAN by independent particles, moved to HSE06's gap, without excitons, local fields, phonons or spin–orbit coupling", "program": "dft", "known_error": "In our tests on 54 crystals with direct gaps over 1.2 eV, it missed the refractive index measured below the gap by 3% on average, while Abbe numbers were about a quarter too high, and absorption near the edge was often only half the measured."}, "notes": ["The chromate ion also absorbs light below this gap, by an excitation within the ion, so the gap is no edge of absorption. The onsets and the Abbe number are then too high, and the index too low.", "The onsets share the error of HSE06's gap. We have no test on chromates, and in our tests on 35 oxides of other early transition metals with wide gaps, HSE06 lay 1.0 eV above the measured edge of absorption on average.", "The remaining notes are on the crystal's structure and ground state.", "In a chromate or an alkali metal's vanadate, the gap in r²SCAN can be too wide, as four were by 15 to 23% in our tests."], "values": {"refractive_index_at_long_wavelengths": 1.95, "electronic_permittivity": 3.79, "refractive_index_at_589_nm": 2.03, "refractive_index_at_589_nm_by_polarisation": {"nearly perpendicular to the bc plane": 2.0, "along b": 2.04, "at 3° from c": 2.04}, "birefringence_at_long_wavelengths": 0.04, "birefringence_at_589_nm": 0.041, "abbe_number": 15, "onset_of_direct_absorption_at_1_per_μm_eV": 3.87, "onset_above_band_gap_eV": 0.15, "onset_of_direct_absorption_at_10_per_μm_eV": 3.94, "direct_absorption_at_589_nm_per_μm": 0, "efficiency_of_an_ideal_solar_cell_0.5_μm_thick_by_direct_absorption_percent": 0.2}, "structure": {"cell": {"a": 8.734, "b": 5.359, "c": 8.422, "beta": 94.9}, "sites": [["Cs", "2a", 0, 0, 0], ["Al", "2c", 0, 0, 0.5], ["Cr", "4i", 0.3684, 0, 0.6848], ["O", "4i", 0.2126, 0, 0.5631], ["O", "4i", 0.3276, 0, 0.8666], ["O", "8j", 0.029, 0.2461, 0.3449]], "relaxed_in": "r²SCAN", "starting_structure": "a guess, made by putting other elements into another crystal's structure, and relaxing or resizing it with learned potentials"}, "ground_state": {"method": "r²SCAN", "program": "dft", "energy_above_hull_meV_per_atom": 0, "magnetic_order": "none"}, "notes_on_the_results": {"notes": ["Every transition is moved up by 1.06 eV, which makes the least direct gap 3.73 eV, as in HSE06. That is also its band gap, to within 0.02 eV.", "The transition across r²SCAN's least direct gap, at Γ, is forbidden or nearly so: its Kane energy 2|p|²/m is under 0.01 eV. The first transition at that point whose mean Kane energy is 1 eV or more lies 0.31 eV higher.", "Some polarisation reaches 1 per μm at 3.86 eV, and at 4.10 eV all of them do, a spread of 0.24 eV. The first polarisation lies at 41° from a and the last at 38° from a, 80° apart.", "Up to 11 eV, the mean ε₂, smoothed by 0.1 eV, has peaks of 4.4 at 4.6 eV, 5.5 at 6.6 eV and 3.3 at 8.9 eV."]}, "run_times": {"this_property": ["HSE06 single point with band energies (12 atoms, 50 k-points, bands at 4 k-points): 22 s on 16 vCPUs (Intel Xeon).", "r²SCAN single point with independent-particle optics (12 atoms, 96 k-points, 48-point k-mesh for the optics, 95 bands, k·p interpolation between the k-points): 34 s on 4 vCPUs (AMD EPYC).", "r²SCAN single point with independent-particle optics (12 atoms, 96 k-points, 1 k-point for the optics, 31 empty bands): 12 s on 4 vCPUs (AMD EPYC).", "Together these used 8.9 vCPU-minutes."]}}